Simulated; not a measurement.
{"formula": "Hf3Se2", "space_group": "I4/mmm", "property": "one free layer's structure and bands, and the energy to peel it off the crystal", "method": {"name": "r²SCAN+rVV10", "program": "dft", "known_error": "In our tests its exfoliation energies lay within the wide scatter of measurements for three crystals and 35% under the one measurement for a fourth, and of gapless layers only graphene has been compared, whose work function it put 0.3 eV too low."}, "notes": ["The layer's values leave out spin–orbit coupling.", "The shortest contact between the crystal's layers is Se–Se.", "The layer was relaxed with about 14 Å of vacuum between its images, keeping its symmetry, and wasn't tested for distortions or unstable vibrations. Its cell is converged to about 0.3% by its stress, with any steps made between relaxations in fixed cells.", "The space group and the ground state are the bulk crystal's, as are the sizes of the errors in the later notes, though their warnings about the method hold for the layer too."], "values": {"exfoliation_energy_meV_per_Å2": 31.6, "exfoliation_energy_meV_per_atom": 79, "layer_band_gap_eV": 0.0, "layer_states_at_fermi_level_per_eV_per_atom": 0.27, "layer_work_function_eV": 3.95, "layer_magnetic_order": "none", "layer_thickness_between_outermost_nuclei_Å": 5.72, "layer_strain_when_freed_percent": -0.2, "layer_spacing_in_the_crystal_Å": 8.41, "shortest_contact_between_layers_Å": 3.7}, "structure": {"free_layer": {"layer_group_in_its_standard_setting": "p4/mmm", "cell": {"a": 3.533, "b": 3.533, "gamma": 90.0}, "columns": ["element", "x", "y", "height_Å"], "atoms": [["Hf", 0.5, 0.5, -1.788], ["Hf", 0.0, 0.0, 0.0], ["Hf", 0.5, 0.5, 1.788], ["Se", 0.0, 0.0, -2.861], ["Se", 0.0, 0.0, 2.861]], "relaxed_in": "r²SCAN+rVV10"}, "bulk_crystal": {"cell": {"a": 3.542, "c": 16.819}, "sites": [["Hf", "2a", 0, 0, 0], ["Hf", "4e", 0, 0, 0.393], ["Se", "4e", 0, 0, 0.1692]], "relaxed_in": "r²SCAN+rVV10", "starting_structure": "a calculated one from the Alexandria database"}}, "ground_state": {"method": "r²SCAN+rVV10", "program": "dft", "energy_above_hull_meV_per_atom": 39, "magnetic_order": "none"}, "run_times": {"this_property": ["r²SCAN+rVV10 single point, 5 runs (5 atoms): from 9 s (256 k-points, cell with vacuum) to 32 s (2,048 k-points) on 4 vCPUs (AMD EPYC), summing to 1.8 min.", "r²SCAN+rVV10 single point (5 atoms, 2,048 k-points): 28 s on 16 vCPUs (AMD EPYC).", "r²SCAN+rVV10 relaxation in a fixed cell, 3 runs (5 atoms, 256 k-points, cell with vacuum, 4 steps): 7 to 9 s each on 16 vCPUs (AMD EPYC), summing to 25 s.", "r²SCAN+rVV10 single point with band energies (5 atoms, 256 k-points, bands at 120 k-points, cell with vacuum): 10 s on 16 vCPUs (AMD EPYC).", "Together these used 24 vCPU-minutes."]}}